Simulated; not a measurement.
{"formula": "NaV6O11", "space_group": "Cmc2_1", "property": "effective masses", "method": {"name": "r²SCAN+U without spin–orbit coupling or phonons, as the bare bands' conductivity masses, averaged over each edge's carriers at 300 K", "program": "The DFT code and BoltzTraP2 26.3.1"}, "notes": ["A carrier's mass is the harmonic mean over directions.", "The distance to the next band is the least at one k-point, among the states within 0.1 eV of the edge.", "A density-of-states mass is that of one band with both spins which would hold as many carriers.", "The moments are held in their order, which a real crystal may have lost at 300 K. Another order, even of nearly the same energy, can halve or double a heavy mass.", "These masses can depend strongly on the U, and with the same U two codes differed by a quarter in one of our tests. Real carriers in such a crystal may hop as small polarons, which are left out.", "Coordinates of k are in the reciprocal axes of the conventional cell.", "The remaining notes are on the crystal's structure and ground state.", "In our tests on oxides, the gap in r²SCAN with a U missed measured ones by 0.5 eV on average, and was about as often too wide as too narrow.", "r²SCAN+U can choose the wrong magnetic order, or give one to a crystal that really has none."], "caution": "Some of these results are doubtful; see the notes after them.", "structure": {"cell": {"a": 5.7, "b": 10.143, "c": 13.044}, "sites": [["Na", "4a", 0, 0.157, 0.0069], ["V", "4a", 0, 0.0063, 0.2634], ["V", "4a", 0, 0.1682, 0.5142], ["V", "4a", 0, 0.5021, 0.9104], ["V", "4a", 0, 0.5021, 0.6178], ["V", "8b", 0.2592, 0.2534, 0.2655], ["O", "4a", 0, 0.1582, 0.6755], ["O", "4a", 0, 0.165, 0.3528], ["O", "4a", 0, 0.3276, 0.8471], ["O", "4a", 0, 0.3196, 0.1879], ["O", "4a", 0, 0.339, 0.5173], ["O", "8b", 0.2309, 0.4297, 0.0159], ["O", "8b", 0.2342, 0.0862, 0.8446], ["O", "8b", 0.2477, 0.0832, 0.1905]], "relaxed_in": "r²SCAN+U (U = 1 eV on V)", "starting_structure": "a calculated one from the Materials Project"}, "values": {"electron_mass_mₑ": 9.8, "electron_masses_by_direction_mₑ": {"along a": 7.1, "along c": 7.2, "along b": 37}, "electron_density_of_states_mass_mₑ": 8.2, "effective_density_of_conduction_states_at_300_K_per_cm3": 5.9e+20, "conduction_bottom_at": "zone-boundary point k = (0.5, 0.5, 0)", "distance_to_the_next_conduction_band_of_its_spin_eV": 0.0, "distance_to_the_conduction_bottom_of_the_other_spin_eV": 0.75, "hole_mass_mₑ": 5.8, "hole_masses_by_direction_mₑ": {"along a": 3.6, "along b": 5.2, "along c": 22}, "hole_density_of_states_mass_mₑ": 4.6, "effective_density_of_valence_states_at_300_K_per_cm3": 2.5e+20, "valence_top_at": "near k = (0.33, 0.96, 0)", "distance_to_the_next_valence_band_of_its_spin_eV": 0.0, "distance_to_the_valence_top_of_the_other_spin_eV": 2.19}, "ground_state": {"method": "r²SCAN+U", "program": "dft", "energy_above_hull_meV_per_atom": 27, "magnetic_order": "ferromagnetic"}, "notes_on_the_results": {"notes": ["HSE06 puts the valence top near k = (0.52, 0, 0.31), so the holes' masses may differ from these.", "The gap of these bands, 0.50 eV, is well under HSE06's, 1.42, but HSE06 can overstate the gaps of such compounds, so either may be the nearer.", "The real crystal may be a metal, without these band edges."], "on_the_method": {"known_error": "We have no test on magnets or on bands as narrow as its electrons' and holes', whose masses depend strongly on the functional and the U, and whose real carriers often hop as small polarons."}}, "run_times": {"this_property": ["r²SCAN+U single point with band energies, 6 runs (36 atoms, 147 k-points, spin-polarised): from 41 s (bands at 2 k-points) to 5.2 min (bands at 320 k-points) on 16 vCPUs (AMD EPYC), summing to 16 min.", "BoltzTraP2, band interpolation and Boltzmann transport (36 atoms, 18 bands, 270 irreducible k-points): 8 s on 4 vCPUs (AMD EPYC).", "Together these used 4.4 vCPU-hours."]}}